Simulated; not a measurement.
{"step": "cyclo[C(CH2CH3)CH2CH2CHCHCH]* → cyclo[C(CH2CH3)CH2CHCHCHCH]* + H*", "face": "Ru(0001)", "about": "Part of a network of reactions for the thermal atomic layer deposition of Ru on itself. The slab was cut from the crystal at rev-vdW-DF2's lattice (a = 2.711, c = 4.276 Å), and is 6.4 Å thick, with its lowest 50% of atoms held. In rev-vdW-DF2's tests of this slab with Cl, CO and an adatom, a finer k-mesh than the energies' moved an energy of adsorption by up to 0.01 eV (0.5%), a wider cell (where the site was the same) by 0.01 eV (0.6%), and more held layers by 0.07 eV (3.3%), where the percentages are of those energies' mean size.", "method": "Plane-wave PAW DFT in our DFT code. rev-vdW-DF2 made the structures and vibrations, from starts that learned potentials proposed, and r²SCAN+rVV10, optB88-vdW and RPBE are single points on those structures. optB88-vdW is close kin to rev-vdW-DF2, so their agreement shows little, and RPBE has no dispersion, so it binds large fragments too weakly. A star marks what is adsorbed. Each fragment is alone in its cell on a clean face, where a film that grows is crowded and rough. Energies are electronic, with no zero-point energy unless they say so. The slab is Ru64, with its lowest 32 atoms held, in a cell of 1.02 nm² by 25 Å, with a dipole correction. Its k-mesh is 2×2 shifted for structures and 3×3 shifted for energies, which are extrapolated from a Gaussian smearing of 0.2 eV. Each energy had a search for lower electronic states. rev-vdW-DF2's also tested for a magnet, and the other methods have spin only where it found one. Wavenumbers are with the slab held still, so by the reduced mass the stretch of a bond to one of its atoms is too low, by up to about half where that atom is much the lighter. Reactants and products are each at their lowest found, and apart, from runs that aren't among those timed here. Free molecules and solids were relaxed in rev-vdW-DF2 too, in cells and meshes of their own, and each method has one cutoff for them and the slab. Atoms count as bonded within 1.22 times the sum of their covalent radii plus 0.1 Å, and hollows of different stacking aren't told apart.", "search": "The learned potential PET-MAD began 18 scans and 40 guesses with the bonds half made, and refined the lowest, which it also tried at 24 other places. Another learned potential climbed from 32 copies of the lowest tops. DFT tried 3 of the lowest paths, and a lower one may exist. Moves between sites and conformers are taken to be faster than the step. One calculator jumped between all these structures, which is the likely cause of any warning on its trajectory's energy.", "known_errors": ["Against 15 barriers of small molecules on Ru, Rh, Ir and NiAl, derived from measurements (three are those of functionals that match molecular beams, one of them RPBE), the mean absolute error was 0.41 eV (46% of the mean size) in rev-vdW-DF2, 0.50 (55%) in r²SCAN+rVV10, 0.35 (39%) in optB88-vdW and 0.16 (18%) in RPBE. On average rev-vdW-DF2 put the 7 from the gas 0.56 eV (77%) too low, the 5 splittings on the surface 0.29 eV (31%) too low and the 3 recombinations 0.28 eV (22%) too high. In rev-vdW-DF2, 29 differences between them of over 0.2 eV (0.87 on average) were 58% off, and 86% had the right sign. So rev-vdW-DF2 missed our pass mark (0.2 eV and 25%, with differences under 50% off and 85% right in sign). RPBE met it. Trends between faces are barely tested. No measured case had a halogen, a precursor or a large ligand, or was on Mo or a silicide.", "A random 162 steps were searched again on PET-MAD alone, about three times as hard and from another seed. In rev-vdW-DF2 its top was over 0.1 eV lower (about 14% of a typical barrier) in 24, and that much higher in 11. Only 10 of the lower ones were converged saddles that lead to the products, and those were at most 0.5 eV lower.", "As a test of the program alone, VASP made r²SCAN+rVV10 single points on the same structures for 1099 steps of smaller fragments without spin. Its barriers differed from our DFT code's by a mean 0.004 eV (0.6% of their mean size), and by at most 0.03."], "outcome": "The top is a saddle that was converged on DFT's forces, with a negative curvature along its mode. DFT relaxations from its two sides gave the structures before and after it. Those could stop at 0.05 eV/Å, so either may be a shelf and no true minimum.", "top_above_the_reactants_eV": {"rev-vdW-DF2": 0.02, "r²SCAN+rVV10": 0.01, "optB88-vdW": 0.08, "RPBE": 0.21, "range": "0.20 eV, of values near zero (0.07 eV without RPBE)"}, "top_above_the_free_molecule_eV": {"rev-vdW-DF2": -2.5, "r²SCAN+rVV10": -2.98, "optB88-vdW": -2.26, "RPBE": -0.19, "range": "2.79 eV, 141% of their mean size (0.72 eV without RPBE)", "signs": "agree"}, "reaction_energy_eV": {"rev-vdW-DF2": -0.78, "r²SCAN+rVV10": -0.85, "optB88-vdW": -0.73, "RPBE": -0.55, "range": "0.30 eV, 41% of their mean size (0.12 eV without RPBE)", "signs": "agree"}, "rates": {"about": "By transition-state theory, at kT/h over the highest in free energy of the top and the two sides, with no tunnelling, diffusion or count of equivalent paths. Where two fragments meet, a constant is per site, and is to be multiplied by both coverages. The adsorbate's atoms vibrate harmonically on a rigid slab, with imaginary modes and those under 50 cm⁻¹ raised to that, which understates the entropy of what is loosely bound.", "°C": [200, 300, 400], "forward": {"rev-vdW-DF2_zero_point_change_to_the_top_eV": -0.13, "rev-vdW-DF2_prefactor_over_the_top_at_300_°C_per_s": "2.8e+12", "log10_rate_constant_per_s": {"rev-vdW-DF2": [13.0, 13.1, 13.1], "r²SCAN+rVV10": [13.0, 13.1, 13.1], "optB88-vdW": [12.9, 12.8, 12.8], "RPBE": [11.6, 11.8, 11.9], "range": [1.4, 1.3, 1.2], "range_without_RPBE": [0.1, 0.3, 0.3]}}, "backward": {"rev-vdW-DF2_zero_point_change_to_the_top_eV": 0.01, "rev-vdW-DF2_prefactor_over_the_top_at_300_°C_per_s": "7.7e+12", "log10_rate_constant_per_s": {"rev-vdW-DF2": [3.7, 5.5, 6.7], "r²SCAN+rVV10": [3.0, 4.9, 6.2], "optB88-vdW": [4.1, 5.7, 6.8], "RPBE": [4.7, 6.1, 7.2], "range": [1.7, 1.2, 1.0], "range_without_RPBE": [1.1, 0.8, 0.6]}}, "from_the_gas": {"about": "Of an ideal gas that is trapped at every collision, and then either leaves or takes this step, on 15 sites a nm².", "collisions_per_site_and_s_at_10_Pa": [7800.0, 7100.0, 6500.0], "log10_chance_per_collision": {"rev-vdW-DF2": [0.0, 0.0, 0.0], "r²SCAN+rVV10": [0.0, 0.0, 0.0], "optB88-vdW": [0.0, 0.0, 0.0], "RPBE": [-2.5, -3.1, -3.5], "range": [2.5, 3.1, 3.5], "range_without_RPBE": [0.0, 0.0, 0.0]}}}, "in_rev-vdW-DF2": {"apart": {"cyclo[C(CH2CH3)CH2CH2CHCHCH]*": "C to 1 Ru (×3); C to 2 Ru; H to 1 Ru", "cyclo[C(CH2CH3)CH2CHCHCHCH]*": "C to 1 Ru (×5)", "H*": "H to 3 Ru"}, "along_the_path": {"before": {"eV_against_the_top_on_the_structures_mesh": -0.02, "parting_C15–H16_Å": 1.22, "bonded": "C to 1 Ru (×4); C to 2 Ru; H to 1 Ru"}, "top": {"eV_against_the_top_on_the_structures_mesh": 0.0, "parting_C15–H16_Å": 1.38, "bonded": "C to 1 Ru (×5); H to 1 Ru"}, "after": {"eV_against_the_top_on_the_structures_mesh": -0.52, "parting_C15–H16_Å": 2.34, "bonded": "C to 1 Ru (×5); H to 3 Ru"}}, "at_the_top": {"bonds_to_the_slab_Å": {"C8–Ru(s)": [2.18], "C9–Ru(s)": [2.42], "C11–Ru(s)": [2.12], "C13–Ru(s)": [2.36], "C15–Ru(s)": [2.29], "H16–Ru(s)": [1.72]}, "own_bonds_Å": {"C1–C5": 1.52, "C5–C8": 1.53, "C8–C9": 1.45, "C9–C11": 1.45, "C11–C13": 1.46, "C13–C15": 1.47, "C15–H16": 1.38, "C8–C18": 1.52, "C15–C18": 1.52}, "bader_charge_e": -0.4, "bader_charges_e": {"C1": 0.02, "C5": 0.05, "C8": -0.1, "C9": -0.16, "C11": -0.12, "C13": -0.14, "C15": -0.08, "C18": 0.05}, "work_function_eV": {"clean": 5.3, "with_it": 4.01}, "d_band_centre_of_the_bonded_atoms_when_clean_eV": -1.46, "largest_move_of_a_slab_atom_Å": 0.12, "wavenumbers_cm-1": "542i 82 87 109 126 170 214 235 246 280 297 394 421 488 519 529 602 629 701 737 743 820 857 892 912 926 941 983 1023 1029 1061 1097 1108 1126 1175 1198 1229 1242 1281 1304 1333 1349 1349 1362 1376 1399 1413 1432 1725 2738 2754 2825 2831 2861 2927 2933 2966 2983 3017 3044", "structure_Å": "C1 0.00 0.00 3.15; H2 -0.70 -0.41 3.90; H3 -0.17 -0.59 2.22; H4 1.03 -0.22 3.48; C5 -0.19 1.49 2.93; H6 -0.13 2.00 3.91; H7 0.66 1.90 2.34; C8 -1.51 1.90 2.27; C9 -1.63 3.33 2.01; H10 -0.72 3.95 2.22; C11 -2.90 4.02 2.10; H12 -2.94 5.01 2.56; C13 -4.11 3.22 2.06; H14 -5.04 3.75 2.33; C15 -4.06 1.79 2.39; H16 -4.34 0.81 1.46; H17 -4.93 1.47 2.99; C18 -2.73 1.28 2.94; H19 -2.69 0.18 2.86; H20 -2.69 1.52 4.02; Ru(s) -1.52 1.86 0.08; Ru(s) -2.90 4.26 -0.01; Ru(s) -4.29 1.89 0.12"}}, "notes": ["No barrier was sought between the gas and its adsorbed state."], "run_times": ["a search for a fragment's poses with the learned potential PET-MAD (84 atoms): 295 s on 16 vCPUs (AMD EPYC).", "a search for a step's saddles with the learned potential PET-MAD (84 atoms): 859 s on 16 vCPUs (AMD EPYC).", "rev-vdW-DF2 search for a saddle and its ends in our DFT code, with the learned potential PET-MAD choosing the steps, 2 runs (84 atoms): 340 to 452 s each on 16 vCPUs (AMD EPYC).", "rev-vdW-DF2 relaxation of a slab in our DFT code (64 atoms): 29 s on 16 vCPUs (AMD EPYC).", "rev-vdW-DF2 single point on a slab in our DFT code, with a search for lower electronic states, 3 runs (64 to 84 atoms): 18 to 319 s each on 16 vCPUs (AMD EPYC).", "r²SCAN+rVV10 single point on a slab in our DFT code, with a search for lower electronic states, 2 runs (64 to 84 atoms): 115 to 183 s each on 16 vCPUs (AMD EPYC).", "optB88-vdW single point on a slab in our DFT code, with a search for lower electronic states, 2 runs (64 to 84 atoms): 35 to 52 s each on 16 vCPUs (AMD EPYC).", "RPBE single point on a slab in our DFT code, with a search for lower electronic states, 2 runs (64 to 84 atoms): 31 to 40 s each on 16 vCPUs (AMD EPYC).", "searches for saddles and their ends with a learned potential, and not DFT (84 atoms): 18 s on one shared H100.", "rev-vdW-DF2 force constants of an adsorbate by finite differences in our DFT code, 4 runs (84 atoms): 366 to 455 s each on 16 vCPUs (AMD EPYC)."]}